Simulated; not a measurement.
{"formula": "Ta2Ga3Al", "space_group": "C2/m", "property": "orbital make-up of the electronic states", "method": {"name": "r²SCAN, with Löwdin's projections of the states", "program": "our DFT code", "known_error": "In our tests on 61 crystals, our DFT code and VASP agreed within 0.05 eV on a centre and 1 point on a share nine times in ten, but another choice of orbitals often changes a share by 10 to 60% of itself, and typically moves a centre by 0.1 eV, or by 0.3 for an early metal's d and 0.7 for a metal's p."}, "notes": ["Our DFT code projects the states on free atoms' orbitals, made orthogonal by Löwdin's method, and our own script averages over energy, so counts and shares are approximate.", "A shell's centre is the mean energy of the middle 80% of its filled states, over all its element's atoms, and its marks are the means around their 10% and 90% points. Its count includes its share of the bonds, so a formally empty shell has one too.", "Energies are from the Fermi level, and states are counted down to −17 eV. A shell may have gaps between its marks, so its centre is a mean and needn't be a level. Weight in a distant band can pull a mark far out, and the centre too.", "Densities of states are of both spins, and are converged to about 5%, except beside narrow peaks and in dips. Those at the Fermi level are averaged over about 0.1 eV, so beside a steep edge they take in its tail.", "The rest of the states lies in shells that aren't named, such as most elements' outer s, or in no orbital, as between the atoms. Most metals' empty p shells aren't projected on, so their neighbours' counts and shares take in part of that weight.", "These states are calculated without spin–orbit coupling, which would split Ta 5d."], "values": {"filled_shells": {"Ta 5d": {"electrons_per_atom": 4.2, "centre_eV": -2.42, "lower_mark_eV": -5.5, "upper_mark_eV": -0.6}, "Ga 4s": {"electrons_per_atom": 1.0, "centre_eV": -6.52, "lower_mark_eV": -10.0, "upper_mark_eV": -2.2}, "Ga 4p": {"electrons_per_atom": 2.1, "centre_eV": -3.7, "lower_mark_eV": -8.6, "upper_mark_eV": -0.9}, "Al 3p": {"electrons_per_atom": 2.1, "centre_eV": -3.79, "lower_mark_eV": -7.7, "upper_mark_eV": -1.3}}, "states_at_the_fermi_level_per_eV_per_atom": 0.29, "mean_states_per_eV_per_atom_in_ranges_from_the_fermi_level": {"−1.5 to 0 eV": 0.5, "−0.3 to 0 eV": 0.3, "0 to 0.3 eV": 0.36, "0 to 1.5 eV": 0.41}, "shares_at_the_fermi_level_percent": {"Ta 5d": 54, "Ga 4p": 29, "Al 3p": 6, "Ga 4s": 5, "the rest": 6}, "states_at_the_fermi_level_per_eV_per_atom_of_its_element": {"Ta 5d": 0.47, "Ga 4s": 0.029, "Ga 4p": 0.17, "Al 3p": 0.1}}, "structure": {"cell": {"a": 12.27, "b": 3.787, "c": 10.62, "beta": 124.02}, "sites": [["Ta", "4i", 0.007, 0, 0.3675], ["Ta", "4i", 0.3122, 0, 0.6296], ["Ga", "4i", 0.0677, 0, 0.1419], ["Ga", "4i", 0.26, 0, 0.8595], ["Ga", "4i", 0.4057, 0, 0.1415], ["Al", "4i", 0.3619, 0, 0.398]], "relaxed_in": "r²SCAN", "starting_structure": "a calculated one from the Alexandria database"}, "ground_state": {"method": "r²SCAN", "program": "our DFT code", "energy_above_hull_meV_per_atom": 120, "magnetic_order": "none"}, "notes_on_the_results": {"notes": ["Within 1.5 eV of the Fermi level the density of states, per eV and atom and averaged over about 0.1 eV, is highest (0.78) at the lower end of that range. Within 1.5 eV of the Fermi level it is lowest (0.27) at −0.10 eV."]}, "run_times": {"this_property": ["Our DFT code, r²SCAN single point with density of states (12 atoms, 10×10×10 k-mesh, 19×19×19 k-mesh for the density of states): 2.8 min on 16 vCPUs (AMD EPYC)."]}}